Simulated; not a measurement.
{"formula": "HfTiN2", "space_group": "P4/mmm", "property": "a calculation that gave no result", "of": {"calculation": "a search for hops corrected by DFT", "settings": {"ion": "N", "by": "vacancy", "directions": 3}}, "method": {"name": "a search for hops corrected by DFT, for the crystal as relaxed in r²SCAN", "program": "UPET 0.3.1, and the DFT code"}, "structure": {"cell": {"a": 3.116, "c": 4.395}, "sites": [["Hf", "1a", 0, 0, 0], ["Ti", "1d", 0.5, 0.5, 0.5], ["N", "1b", 0, 0, 0.5], ["N", "1c", 0.5, 0.5, 0]], "relaxed_in": "r²SCAN", "starting_structure": "an ordered model of a disordered alloy, made by putting other elements into a structure from the Materials Project or the Crystallography Open Database and relaxing it with the learned potential PET-OMat"}, "ground_state": {"method": "r²SCAN", "program": "dft", "energy_above_hull_meV_per_atom": 46, "magnetic_order": "none"}, "notes_on_the_results": {"notes": ["No barrier is given for N by vacancies in all three directions, since DFT didn't settle the saddle in 10 steps from the learned potential's structure. The search ran in the learned potential PET-MAD, in a supercell of 64 atoms that repeats every 8.8 Å, with the crystal's lattice held. The vacancy is neutral, since the crystal is a metal. As the potential relaxes it in this supercell, without DFT, the vacancy is lowest at N1. It is 0.14 eV higher at N2. In r²SCAN, N1 is the lowest, and N2 is 0.42 eV higher. Energies are counted from the vacancy's lowest form, and the potential's values, in the same supercell, are in brackets. Those come from structures that the potential relaxed and DFT didn't. The vacancy's hop calculated in r²SCAN is one from N1 to N2, of 3.11 Å along ⟨111⟩, with its saddle at 3.75 eV (3.61). DFT's steps broke off before they had settled the saddle at 3.75 eV, so that energy is only the last step's, and is no result. The potential's own energies, on structures that it relaxed and DFT didn't, give 3.61 eV in this supercell. Taken as they stand, DFT's give a path in all three directions at 3.75 eV. That figure comes from a run that broke down, so it is no result. In the supercell the potential has 2.24 eV for the saddle that limits its own easiest path, and on the same structures, with no atom moved, a second potential, PET-OMat, has 2.04 eV.", "The remaining notes are on the crystal's structure and ground state.", "Another structure of this formula, one from Alexandria in space group I4_1/amd, lies 6 meV per atom below the crystal."]}, "run_times": {"this_calculation": ["The learned potential PET-MAD, relaxations and nudged elastic bands for a vacancy's hops (63 atoms, at least 2 paths, minima and saddles relaxed again with 319 atoms): 4.3 min on 16 vCPUs (AMD EPYC).", "The learned potential PET-MAD, finite-difference Hessian to precondition DFT's steps, 3 runs (63 atoms): 44 to 58 s each on 4 vCPUs, summing to 2.5 min.", "r²SCAN single point, 15 runs (63 atoms, 75 k-points): 24 s to 2.5 min each on 16 vCPUs (AMD EPYC), summing to 27 min.", "Together these used 8.6 vCPU-hours."]}}